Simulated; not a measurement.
{"formula": "KNaI2", "space_group": "R-3m", "property": "refractive index and optical absorption", "method": {"name": "r²SCAN with spin–orbit coupling, by independent particles, with the shift that would give HSE06's gap without the coupling, and without excitons, local fields or phonons", "program": "dft", "known_error": "In our tests it missed 15 measured gaps of compounds of Tl, Pb or Bi by 0.4 eV on average, mostly too low, and eight refractive indices were 4% too high."}, "notes": ["Each transition is smeared by 0.1 eV, which limits how well an onset is placed.", "The onsets rest on HSE06's gap, which is too narrow in such halides, and leave out excitons, which lower a real edge and so take back part of that error. In our tests on five, that gap lay from 1.5 eV under the measured edge of absorption to 0.3 above it.", "The remaining notes are on the crystal's structure and ground state.", "The gap of a halide in r²SCAN+rVV10 is typically 25 to 35% too narrow, by our tests.", "With spin–orbit coupling a gap in r²SCAN+rVV10 is usually too narrow, so it needn't be nearer the real one than the gap without."], "values": {"refractive_index_at_long_wavelengths": 1.79, "electronic_permittivity": 3.19, "refractive_index_at_589_nm": 1.83, "birefringence_at_long_wavelengths": 0.003, "birefringence_at_589_nm": 0.004, "abbe_number": 25, "onset_of_direct_absorption_at_1_per_μm_eV": 4.55, "onset_above_band_gap_eV": 0.03, "onset_of_direct_absorption_at_10_per_μm_eV": 5.64, "direct_absorption_at_589_nm_per_μm": 0, "efficiency_of_an_ideal_solar_cell_0.5_μm_thick_by_direct_absorption_percent": 0.0}, "structure": {"cell": {"a": 4.712, "c": 23.468}, "sites": [["K", "3a", 0, 0, 0], ["Na", "3b", 0, 0, 0.5], ["I", "6c", 0, 0, 0.2419]], "relaxed_in": "r²SCAN+rVV10", "starting_structure": "a calculated one from the Alexandria database"}, "ground_state": {"method": "r²SCAN+rVV10", "program": "dft", "energy_above_hull_meV_per_atom": 9, "magnetic_order": "none"}, "notes_on_the_results": {"notes": ["Every transition is moved up by 0.31 eV, which without the coupling would make the least direct gap 4.85 eV, as in HSE06. The coupling narrows r²SCAN's least direct gap by 0.32 eV, to 4.22 eV, which the shift makes 4.53 eV. It narrows r²SCAN's band gap by 0.32 eV, and the same change turns the 4.85 eV in HSE06 into 4.53 eV.", "Up to 12 eV, the mean ε₂, smoothed by 0.1 eV, has peaks of 6.9 at 6.9 eV and 5.7 at 8.7 eV.", "Without the coupling, by the same functional and shift, absorption would reach 1 per μm at 4.85 eV, which is at its band gap of 4.85 eV; the index at 589 nm would be 1.83; the Abbe number would be 26.0; a film's efficiency would be 0.0%."]}, "run_times": {"this_property": ["r²SCAN single point, 2 runs (4 atoms): 6 s (64 k-points) and 6 s (256 k-points) on 4 vCPUs (Intel Xeon).", "r²SCAN single point with band energies, 2 runs (4 atoms, 64 k-points): 6 s (bands at 48 k-points) and 6 s (bands at 3 k-points) on 4 vCPUs (Intel Xeon).", "HSE06 single point (4 atoms, 32 k-points): 3 s on 16 vCPUs (AMD EPYC).", "r²SCAN+SOC single point with band energies (4 atoms, 64 k-points, with a search for the band edges over many further k-points): 11 s on 16 vCPUs (Intel Xeon).", "r²SCAN+SOC single point with independent-particle optics (4 atoms, 108 k-points, 13,500-point k-mesh for the optics, 106 bands): 6.2 min on 16 vCPUs (Intel Xeon).", "r²SCAN single point with independent-particle optics (4 atoms, 108 k-points, 13,500-point k-mesh for the optics, 53 bands): 44 s on 16 vCPUs (Intel Xeon).", "r²SCAN single point with independent-particle optics (4 atoms, 108 k-points, 53 bands, k·p interpolation between the k-points): 24 s on 4 vCPUs (Intel Xeon).", "Together these used 2.0 vCPU-hours."]}}